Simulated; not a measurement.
{"formula": "Si3N4", "space_group": "P31c", "property": "a dopant's or impurity's charge states, levels and formation energy", "of": {"defect": "Be on Si's site", "site": ["Si", "6c", 0.0863, 0.8328, 0.2922]}, "series": ["Guests on Si's site in Si3N4 (P31c)", "Be on Si's site in different crystals"], "results": {"r²SCAN": {"method": {"name": "r²SCAN supercell at one k-point, searched from several starting structures in PBEsol, corrected for its size, and set against HSE06's band edges, with the energies of the states that are stable or nearly so from a larger supercell of 168 atoms", "program": "VASP 6.6.1 for the supercells and the alignment of the band edges, and our DFT code for the host's permittivities, gap in HSE06 and competing phases, with our own scripts for the search, the relaxations and the size correction", "known_error": "As it's run here, against 16 measured levels of s and p elements on a site (12 in Si or Ge), this method was 0.09 eV off on average, or 7% of the gap (34% at worst), where guessing mid-gap is 31% off. That passed our mark. It gave no value for 2 more. The tests of the method as it's run here weren't blind: the calculation, and our rules for which values count, were refined after results on those cases had been seen, though nothing was fitted to them. Formation energies were checked only for 8 interstitial 3d metals in Si, and were 0.43 eV (16%) from measured ones on average, and mostly too low.", "formation_energies": "They are VASP's, all lowered by 0.02 eV, which is our DFT code's difference from it on single points at a charge of −2, each with its own elements. That is because VASP's PAW files here are lighter."}, "values": {"host_band_gap_in_HSE06_eV": 6.13, "stable_charges": [0, -1, -2], "further_charges_may_be_stable": true, "transition_levels": [{"charges": "0/-1", "above_valence_band_eV": 0.99, "below_conduction_band_eV": 5.14}, {"charges": "-1/-2", "above_valence_band_eV": 1.86, "below_conduction_band_eV": 4.27}], "formation_energy_with_fermi_level_at_valence_band_top_eV": {"0": 4.38, "-1": 5.38, "-2": 7.24}, "formation_energy_with_fermi_level_in_mid_gap_eV": 1.11, "growth_for_these_energies": {"favours_the_defect": "most", "chemical_potentials_from_elements_at_0_K_eV": {"Be": -1.92, "Si": -1.6}, "in_equilibrium_with": ["N₂ gas at 1000 K and 1 bar", "solid BeSiN₂ from the Materials Project"]}, "unpaired_electrons": {"0": 2, "-1": 1, "-2": 0}}, "bader_charges": {"method": "Bader's partition of r²SCAN's density in our DFT code, on VASP's structures and spins, in units of e. They are usually much smaller than formal charges.", "by_the_cell's_charge": {"0": {"guest": 1.74, "atom_that_it_replaces": 3.22, "nearest_neighbours": [{"element": "N", "count": 4, "mean_charge": -2.14, "in_the_perfect_crystal": -2.41}]}, "−1": {"guest": 1.74, "atom_that_it_replaces": 3.22, "nearest_neighbours": [{"element": "N", "count": 4, "mean_charge": -2.28, "in_the_perfect_crystal": -2.41}]}, "−2": {"guest": 1.74, "atom_that_it_replaces": 3.22, "nearest_neighbours": [{"element": "N", "count": 4, "mean_charge": -2.4, "in_the_perfect_crystal": -2.41}]}}}, "second_code": {"method": "Our DFT code repeated the stable states in r²SCAN as single points on VASP's structures and spins, with its own PAW files and its own energies of the elements. It then searched each for a lower electronic state, with the spin free and the atoms held. The structures, the band edges, any change in a larger supercell and any hydrogen-like estimate are taken from the first calculation, so those aren't checked.", "levels_above_valence_band": {"(0/−1)": {"VASP_eV": 0.99, "dft_eV": 0.98, "difference_as_percent_of_the_gap": -0.2}, "(−1/−2)": {"VASP_eV": 1.86, "dft_eV": 1.84, "difference_as_percent_of_the_gap": -0.4}}, "formation_energy_from_the_elements_in_mid_gap": {"VASP_eV": 0.81, "dft_eV": 0.79, "difference_as_percent": -2.8}, "search_by_charge": {"0": "It found no state more than 0.05 eV lower.", "−1": "It found no state more than 0.05 eV lower.", "−2": "It found no state more than 0.05 eV lower."}}, "g0w0": {"method": "Our DFT code ran G₀W₀ from r²SCAN, without spin–orbit coupling, on the host's own cell, with a k-mesh of 3×2×2, and on the defect's closed shells, with the supercell's 84 sites and one k-point. A closed shell's quasiparticle gives the level with the atoms held, and our own code corrects that for the cell's size, taking its charge as a point. VASP's energy of the relaxation that follows is added where an electron leaves, and subtracted where one arrives. A level that takes several electrons at once is the mean of its steps. These levels weren't converged in the cell's size or checked against measurements, and a d or f level can depend strongly on the functional from which G₀W₀ starts.", "host's_gap_eV": 6.94, "levels": {"(−1/−2)": {"r²SCAN's_level_as_percent_of_HSE06's_gap": 30, "G₀W₀'s_level_above_its_valence_band_eV": 1.82, "as_percent_of_its_gap": 26, "steps": [{"from_charge": -2, "to_charge": -1, "G₀W₀'s_level_with_the_atoms_held_eV": 1.38, "r²SCAN's_relaxation_energy_eV": 0.46, "change_in_a_larger_supercell_eV": -0.01}]}}}}, "HSE06": {"method": {"name": "HSE06 supercell at one k-point, with the atoms relaxed from where r²SCAN left them after a search in PBEsol, and corrected for its size, with r²SCAN's changes of energy in a larger supercell of 168 atoms", "program": "Our DFT code, after the semilocal runs in VASP 6.6.1, with our own scripts for the search, the relaxations and the size correction", "known_error": "As it's run here, against 18 measured levels of s and p elements on a site (13 in Si or Ge), this method was 0.08 eV off on average, or 9% of the gap (36% at worst), and mostly too high, where guessing mid-gap is 32% off. That passed our mark. The tests of the method as it's run here weren't blind: the calculation, and our rules for which values count, were refined after results on those cases had been seen, though nothing was fitted to them."}, "values": {"host_band_gap_eV": 6.13, "stable_charges": [0, -1, -2], "further_charges_may_be_stable": true, "transition_levels": [{"charges": "0/-1", "above_valence_band_eV": 0.77, "below_conduction_band_eV": 5.37}, {"charges": "-1/-2", "above_valence_band_eV": 1.63, "below_conduction_band_eV": 4.5}], "capture_of_a_carrier": {"charge_before": -1, "captures": "electron", "zero_phonon_line_eV": 4.5, "relaxation_energy_eV": 0.86, "mean_phonon_energy_meV": 96, "huang_rhys_factor": 8.9, "classical_barrier_to_nonradiative_capture_eV": 3.89, "emission_peak_if_radiative_eV": 3.65, "emission_width_at_300_K_eV": 0.69}}}, "DD-RSH-CAM": {"method": {"name": "DD-RSH-CAM supercell at one k-point, with the atoms relaxed from where r²SCAN left them after a search in PBEsol, and corrected for its size, with r²SCAN's changes of energy in a larger supercell of 168 atoms", "program": "Our DFT code, after the semilocal runs in VASP 6.6.1, with our own scripts for the search, the relaxations and the size correction", "known_error": "As it's run here, against 16 measured levels of s and p elements on a site (13 in Si or Ge), this method was 0.10 eV off on average, or 10% of the gap (42% at worst), and mostly too high, where guessing mid-gap is 31% off. That passed our mark. It gave no value for 2 more. The tests of the method as it's run here weren't blind: the calculation, and our rules for which values count, were refined after results on those cases had been seen, though nothing was fitted to them."}, "values": {"host_band_gap_eV": 7.26, "stable_charges": [0, -1, -2], "further_charges_may_be_stable": true, "transition_levels": [{"charges": "0/-1", "above_valence_band_eV": 1.52, "below_conduction_band_eV": 5.74}, {"charges": "-1/-2", "above_valence_band_eV": 2.37, "below_conduction_band_eV": 4.89}], "capture_of_a_carrier": {"charge_before": -1, "captures": "electron", "zero_phonon_line_eV": 4.89, "relaxation_energy_eV": 1.02, "mean_phonon_energy_meV": 95, "huang_rhys_factor": 10.8, "classical_barrier_to_nonradiative_capture_eV": 3.69, "emission_peak_if_radiative_eV": 3.88, "emission_width_at_300_K_eV": 0.75}}}}, "formation_energy_from_the_elements_in_mid_gap": {"about": "The guest comes from its element at 0 K, and any atom that it replaces returns to its own, so no compound limits their chemical potentials. The Fermi level is in the middle of HSE06's gap, and each method has its own lowest charge there. The elements have r²SCAN's structures and magnetic orders in each method, but for weak moments and moves worth under 0.05 eV, and any change that r²SCAN found in a larger supercell is added in each. Unless it's noted otherwise, the r²SCAN and rev-vdW-DF2 values are VASP's, shifted by our DFT code's difference from it on single points in r²SCAN. The HSE06 value comes from the same code and supercells as its levels, with no dispersion forces. The rev-vdW-DF2 value comes from single points in VASP on r²SCAN's structures and spins, at each charge within 0.5 eV of the lowest in r²SCAN. HSE06's and rev-vdW-DF2's formation energies haven't been checked against measurements.", "r²SCAN": {"program": "VASP, shifted towards our DFT code", "charge": -2, "energy_eV": 0.79}, "HSE06": {"program": "our DFT code", "charge": -2, "energy_eV": 0.76, "by_charge_with_fermi_level_at_valence_band_top_eV": {"0": 4.5, "−1": 5.27, "−2": 6.89}}, "rev-vdW-DF2": {"program": "VASP, shifted towards our DFT code", "charge": -2, "energy_eV": 0.41}, "agreement": {"on_the_sign": "they agree", "spread_eV": 0.38, "spread_as_percent_of_the_mean_size": 58}}, "explaining_quantities": {"about": "These are for the first supercell, and the charges that came out stable, except those whose energy is only an estimate. Each functional relaxes from the last one's structure, and stops once it's predicted to gain under 8 meV more (16 in r²SCAN, after its first step), so distances may be a few hundredths of an Å off its own minimum, or still the last one's. One k-point can split bonds that should be equal, by as much as 6% for a soft centre in a narrow gap, and so a splitting of that size doesn't show a real distortion. A guest's move off its site may be false too. Orbitals are Kohn–Sham ones at the supercell's one k-point, which misses the band edges, and count from that functional's own valence-band top with no correction for the cell's charge, so they aren't transition levels. The nearest atoms needn't all be bonded.", "host_band_edges_on_r²SCAN's_structure_with_the_mean_potentials_aligned": {"r²SCAN": {"valence_band_top_eV": 0.0, "conduction_band_bottom_eV": 5.33}, "HSE06": {"valence_band_top_eV": -0.71, "conduction_band_bottom_eV": 5.42}}, "host_static_permittivity_in_r²SCAN_principal_values": [7.6, 7.8, 7.8], "r²SCAN": {"moments_and_shares": "within VASP's atomic spheres", "nearest_atoms_of_the_replaced_atom_Å": {"N": [1.72, 1.73, 1.74, 1.74]}, "by_charge": {"0": {"nearest_atoms_Å": {"N": [1.7, 1.72, 1.75, 1.76]}, "guest_off_its_site_Å": 0.02, "largest_move_of_a_host_atom_Å": 0.08, "the_cell's_moment_μB": 2, "moment_on_the_guest_μB": -0.02, "highest_filled_orbital": {"eV": -0.13, "percent_on_the_guest": 0}, "lowest_empty_orbital": {"eV": 0.1, "percent_on_the_guest": 0}}, "-1": {"nearest_atoms_Å": {"N": [1.71, 1.72, 1.73, 1.77]}, "guest_off_its_site_Å": 0.05, "largest_move_of_a_host_atom_Å": 0.07, "the_cell's_moment_μB": 1, "moment_on_the_guest_μB": -0.01, "highest_filled_orbital": {"eV": 0.15, "percent_on_the_guest": 0}, "lowest_empty_orbital": {"eV": 0.72, "percent_on_the_guest": 0}}, "-2": {"nearest_atoms_Å": {"N": [1.72, 1.74, 1.75, 1.75]}, "guest_off_its_site_Å": 0.01, "largest_move_of_a_host_atom_Å": 0.07, "the_cell's_moment_μB": 0, "highest_filled_orbital": {"eV": 0.53, "percent_on_the_guest": 0}, "lowest_empty_orbital": {"eV": 5.71, "percent_on_the_guest": 0}}}}, "HSE06": {"moments_and_shares": "Hirshfeld's and Voronoi's, in our DFT code", "nearest_atoms_of_the_replaced_atom_Å": {"N": [1.72, 1.73, 1.74, 1.74]}, "by_charge": {"0": {"nearest_atoms_Å": {"N": [1.68, 1.69, 1.77, 1.82]}, "guest_off_its_site_Å": 0.07, "largest_move_of_a_host_atom_Å": 0.11, "the_cell's_moment_μB": 2, "moment_on_the_guest_μB": 0.03, "highest_filled_orbital": {"eV": -0.16, "percent_on_the_guest": 1}, "lowest_empty_orbital": {"eV": 1.36, "percent_on_the_guest": 2}}, "-1": {"nearest_atoms_Å": {"N": [1.7, 1.72, 1.73, 1.79]}, "guest_off_its_site_Å": 0.07, "largest_move_of_a_host_atom_Å": 0.1, "the_cell's_moment_μB": 1, "moment_on_the_guest_μB": 0.01, "highest_filled_orbital": {"eV": 0.12, "percent_on_the_guest": 1}, "lowest_empty_orbital": {"eV": 1.75, "percent_on_the_guest": 1}}, "-2": {"no_atom_moved_in_this_functional": true, "nearest_atoms_Å": {"N": [1.72, 1.74, 1.75, 1.75]}, "guest_off_its_site_Å": 0.01, "largest_move_of_a_host_atom_Å": 0.07, "the_cell's_moment_μB": 0, "highest_filled_orbital": {"eV": 0.51, "percent_on_the_guest": 1}, "lowest_empty_orbital": {"eV": 6.51, "percent_on_the_guest": 0}}}}, "DD-RSH-CAM": {"moments_and_shares": "Hirshfeld's and Voronoi's, in our DFT code", "nearest_atoms_of_the_replaced_atom_Å": {"N": [1.72, 1.73, 1.74, 1.74]}, "by_charge": {"0": {"nearest_atoms_Å": {"N": [1.68, 1.7, 1.78, 1.82]}, "guest_off_its_site_Å": 0.08, "largest_move_of_a_host_atom_Å": 0.11, "the_cell's_moment_μB": 2, "moment_on_the_guest_μB": 0.03, "highest_filled_orbital": {"eV": -0.13, "percent_on_the_guest": 1}, "lowest_empty_orbital": {"eV": 2.78, "percent_on_the_guest": 2}}, "-1": {"nearest_atoms_Å": {"N": [1.7, 1.73, 1.73, 1.82]}, "guest_off_its_site_Å": 0.09, "largest_move_of_a_host_atom_Å": 0.11, "the_cell's_moment_μB": 1, "moment_on_the_guest_μB": 0.01, "highest_filled_orbital": {"eV": 0.13, "percent_on_the_guest": 1}, "lowest_empty_orbital": {"eV": 3.3, "percent_on_the_guest": 1}}, "-2": {"nearest_atoms_Å": {"N": [1.73, 1.75, 1.76, 1.76]}, "guest_off_its_site_Å": 0.01, "largest_move_of_a_host_atom_Å": 0.07, "the_cell's_moment_μB": 0, "highest_filled_orbital": {"eV": 0.52, "percent_on_the_guest": 1}, "lowest_empty_orbital": {"eV": 7.64, "percent_on_the_guest": 0}}}}}, "structure": {"host": {"relaxed_in": "r²SCAN", "relaxed_by": "our DFT code", "cell": {"a": 7.753, "c": 5.62}, "sites": [["Si", "6c", 0.082, 0.5124, 0], ["Si", "6c", 0.0863, 0.8328, 0.2922], ["N", "2a", 0, 0, 0.2929], ["N", "2b", "1/3", "2/3", 0.9444], ["N", "6c", 0.0034, 0.6852, 0.0387], ["N", "6c", 0.0456, 0.3902, 0.2727]], "starting_structure": "a calculated one from the Materials Project"}, "defect_in_r²SCAN": {"supercell_vectors_Å": [[3.876, -6.714, 5.62], [-7.753, 0.0, 5.62], [-3.876, -6.714, -5.62]], "the_16_nearest_atoms_from_the_guest_by_charge_Å": {"0": [["N", -0.11, -0.99, 1.38], ["N", -0.09, -0.99, -1.41], ["N", 1.53, 0.84, -0.08], ["N", -1.34, 1.14, 0.01], ["Si", 2.31, 0.58, -1.61], ["Si", 1.16, -2.13, -1.61], ["Si", 0.25, -2.65, 1.17], ["Si", -1.01, -0.6, -2.75], ["Si", -1.0, -0.58, 2.78], ["Si", -2.98, 0.53, 0.01], ["Si", -1.02, 2.86, 0.01], ["Si", 2.33, 1.67, 1.19], ["N", -1.34, 1.13, -2.71], ["N", -1.33, 1.14, 2.74], ["N", -3.05, -1.19, -0.1], ["N", 1.4, -2.97, -0.1]], "-1": [["N", -0.15, -0.99, 1.38], ["N", 1.5, 0.84, -0.11], ["N", -0.13, -0.99, -1.42], ["N", -1.37, 1.13, 0.0], ["Si", 2.26, 0.57, -1.59], ["Si", 0.21, -2.63, 1.16], ["Si", 1.13, -2.11, -1.62], ["Si", -1.03, -0.59, 2.76], ["Si", -1.03, -0.6, -2.76], ["Si", -1.04, 2.84, 0.0], ["Si", -3.0, 0.53, -0.01], ["Si", 2.29, 1.66, 1.13], ["N", -1.37, 1.13, -2.74], ["N", 1.36, -2.97, -0.11], ["N", -1.36, 1.14, 2.75], ["N", -3.08, -1.2, -0.11]], "-2": [["N", -0.11, -1.01, 1.39], ["N", -1.33, 1.12, -0.01], ["N", 1.54, 0.82, -0.1], ["N", -0.09, -1.01, -1.43], ["Si", 2.3, 0.56, -1.59], ["Si", 0.25, -2.64, 1.16], ["Si", 1.16, -2.12, -1.63], ["Si", -1.01, 2.76, -0.01], ["Si", -2.9, 0.55, -0.01], ["Si", -0.98, -0.59, 2.76], ["Si", -0.99, -0.6, -2.77], ["Si", 2.32, 1.64, 1.13], ["N", -3.04, -1.2, -0.11], ["N", 1.4, -2.98, -0.11], ["N", -1.32, 1.12, 2.82], ["N", -1.32, 1.11, -2.84]]}}}, "notes": {"on all the methods": ["Charges from 0 to −2 were calculated, in a supercell of 84 atoms whose images lie 9.6 Å apart. There, at one mean-value k-point, away from Γ, VASP relaxed 47 defect structures with PBEsol, and then, with r²SCAN, the best at each charge that the defect held. A relaxation stops, often at its first step in the second functional, once it is predicted to gain under 4 meV more in the first or 8 meV in the second (16 after its first step), and that gain is counted. One that runs out of steps may have up to 50 meV left. The size correction (after Kumagai and Oba) uses a static permittivity of 7.6 to 7.8 by axis. Of the structures in PBEsol, 12 began from random distortions on the reported site, at charges of 0, −1 and −2. Where PBEsol left other forms near the best there, the lowest few were relaxed in r²SCAN too. That stage found no clearly lower state that is counted. Each of two sites of Si had its own search through the charges. The numbers here are for the site Si2, on which the defect costs least in r²SCAN, to within 0.05 eV, at a charge of 0.", "No run was made at a positive charge, since the search stops where PBEsol shows no level of the defect's own for more holes, so such a state isn't ruled out.", "The levels on the other site are only for information, and are from r²SCAN's energies in the first supercell, counted from HSE06's valence-band top. On Si1 it costs 0.29 eV more in mid-gap, and has (0/−1) at 0.26 eV; (−1/−2) at 1.79 eV.", "Only the nearest neighbours are listed, so longer bonds may be left out.", "An element's sites are numbered in the order in which the structure lists them.", "Every value leaves out spin–orbit coupling, which in r²SCAN hardly changes the host's gap.", "The host was relaxed with its symmetry kept. On a coarser k-mesh that both codes took, VASP's gap with the supercell's PAW files differs from our DFT code's in HSE06 by +0.006 eV (+0.1%), and in DD-RSH-CAM by +0.043 eV (+0.6%). The conduction-band bottom is set by our DFT code's gap, so depths below it from VASP's cells would change by as much against VASP's own.", "DD-RSH-CAM's share of exact exchange comes from the electronic permittivity in r²SCAN, and wasn't made self-consistent. Fitted to the screening in the random-phase approximation on r²SCAN's bands, its inverse range is 1.46 Å⁻¹.", "The search can still miss a lower structure. In 91 settled defects of a random sample, twelve further random starting structures at each charge that they held lowered the least energy at some Fermi level by over 0.1 eV in 11, in r²SCAN's first supercell. The median of those falls was 0.4 eV (17% of the gap), and the largest 1.9 eV. Counting unstable charges too, 27 of 424 states fell by over 0.1 eV. This record's values include no such further random structures.", "To scale any error here, 0.1 eV is 1.6% of this crystal's gap in HSE06. The tests and other runs of ours that the methods' notes cite mostly used earlier builds of the programs."], "on r²SCAN": ["Aligned by the mean electrostatic potential, HSE06's valence-band top lies 0.71 eV below r²SCAN's, and its conduction-band bottom 0.09 eV above r²SCAN's, whose gap is 5.33 eV with the supercell's settings. Unless it is said below, a deep level stays put while those edges move, so its depth changes by that edge's shift.", "With r²SCAN, VASP also relaxed the states that are stable or nearly so in a larger supercell, of 168 atoms whose images lie 13.4 Å apart, and corrected them likewise. That changed their energies by +0.02 eV at 0, +0.01 eV at −1 and 0.00 eV at −2. The results include those changes, while the structures and the relaxation that follows a capture are the first cell's. Any other charge takes the change of the nearest one that was repeated. Counting from the valence-band top, the first cell alone gave (0/−1) at 1.01 eV; (−1/−2) at 1.87 eV.", "At a charge of −2, it has 4 N at 1.72 to 1.75 Å, where Si had 4 N at 1.73 Å. At a charge of −1, with one unpaired electron and 51% of the atoms' spin on one N, it has 4 N at 1.71 to 1.77 Å, where Si had 4 N at 1.73 Å. At a charge of 0, with two unpaired electrons and 56% of the atoms' spin on three N, it has 4 N at 1.70 to 1.76 Å, where Si had 4 N at 1.73 Å.", "Of that relaxation, 0.23 eV is the correction for the cell's size, mostly for the ions' polarisation beyond it. The motion and its forces are only those within the cell. By the forces that set off that motion, the phonons' mean energy is 99 meV, and so the Huang–Rhys factor is 6.5. That makes the band 0.60 eV wide at half its height in the cold, and 0.61 eV at 300 K. The two states' parabolas cross 5.1 eV up, which is the classical barrier to capture without light. Any error in HSE06's gap passes into these energies. Stiff modes rule the phonons' mean energy, so the Huang–Rhys factor is a lower bound. The electron is taken from its band's edge, though by this method it first traps itself in this crystal, by 0.35 eV, which would lower the zero-phonon line by as much. In our tests of an earlier version of this method in GaN, emission peaks were 0.15 to 0.9 eV too low, or 4 to 26% of its gap.", "N₂ is taken as no richer than at 1000 K and 1 bar, and all else is at 0 K. With the Fermi level less than 2.51 eV below the conduction-band bottom its energy is below zero, so it would form until it had pushed the Fermi level back.", "HSE06 often makes so wide a gap too narrow, by a few tenths of an eV or, in the widest, by over 2 eV, so levels may lie further from one edge or both than is given, and one just inside the true gap may be missed. The edges' error also passes into the formation energies of charged states, and of those with a shallow or localised carrier.", "The chemical potentials rest on energies at 0 K in r²SCAN, by our DFT code, of the elements, the host and any competing phases, each relaxed within its symmetry and searched for lower magnetic states in small cells. Those phases were picked from lists of known and predicted crystals by earlier calculations and learned potentials' estimates, so one may have been missed. Unmeasured cells that seem to be only the host with a little of the guest weren't counted."], "on HSE06": ["Our DFT code then relaxed the perfect cell and three of the defect's structures in HSE06, on the same lattice. The perfect cell's atoms moved by up to 0.01 Å, which gained 0.01 eV, and the defect's structures were given the same moves beforehand. The valence-band top and the gap of 6.13 eV are HSE06's by our DFT code for the crystal's own cell, whose atoms were relaxed likewise, but on a k-mesh and with its symmetry kept. That hardly changed the gap.", "At each structure's end our DFT code searched for a lower electronic state, with the net spin free. The atoms were held in that search, so it can miss a state that is lower only once they have moved. For the states that count it found none more than 0.03 eV lower.", "With r²SCAN, VASP also relaxed the states that are stable or nearly so in a larger supercell, of 168 atoms whose images lie 13.4 Å apart, and corrected them likewise. That changed their energies by +0.02 eV at 0, +0.01 eV at −1 and 0.00 eV at −2. HSE06 wasn't run in that cell, and its energies at those charges are given the same changes. Any other charge takes the change of the nearest one that was repeated.", "As the Fermi level rises through the gap, the defect's charge goes from 0 to −1, then −2. (0/−1) lies 0.77 eV above the valence-band top and 5.37 eV below the conduction-band bottom. (−1/−2) lies 1.63 eV above the valence-band top and 4.50 eV below the conduction-band bottom. No positive state was found to be stable in the gap.", "Counting from the valence-band top, the study from r²SCAN's energies, in the same gap, has (0/−1) at 0.99 eV; (−1/−2) at 1.86 eV.", "At a charge of −2, it has 4 N at 1.72 to 1.75 Å, where Si had 4 N at 1.73 Å. At a charge of −1, with one unpaired electron and 59% of the atoms' spin on one N, it has 4 N at 1.70 to 1.79 Å, where Si had 4 N at 1.73 Å. At a charge of 0, with two unpaired electrons and 64% of the atoms' spin on two N, it has 4 N at 1.68 to 1.82 Å, where Si had 4 N at 1.73 Å.", "The defect's own relaxation in HSE06 gained 0.15 eV at 0, 0.04 eV at −1 and 0.00 eV at −2.", "At a charge of −1 the defect can capture an electron from the conduction-band bottom, which frees 4.50 eV. The atoms then move, by 1.0 amu^½ Å in mass-weighted distance, and give 0.86 eV to phonons, so the emission peaks at 3.65 eV. Of that relaxation, 0.24 eV is the correction for the cell's size, mostly for the ions' polarisation beyond it. The motion and its forces are only those within the cell. By the forces that set off that motion, the phonons' mean energy is 96 meV, and so the Huang–Rhys factor is 8.9. That makes the band 0.67 eV wide at half its height in the cold, and 0.69 eV at 300 K. The two states' parabolas cross 3.9 eV up, which is the classical barrier to capture without light. Any error in HSE06's gap passes into these energies. Stiff modes rule the phonons' mean energy, so the Huang–Rhys factor is a lower bound. This hybrid's light, as it's calculated here, wasn't checked against measurement.", "HSE06 often makes so wide a gap too narrow, by a few tenths of an eV or, in the widest, by over 2 eV, so levels may lie further from one edge or both than is given, and one just inside the true gap may be missed.", "The search can miss holes that are trapped on separate anions, and the hybrid was given a further start for them only where its notes say so, on one choice of atoms. So a state with several holes may lie lower than any here, by some tenths of an eV or more, which would move or add levels on the valence band's side."], "on DD-RSH-CAM": ["Our DFT code then relaxed the perfect cell and three of the defect's structures in DD-RSH-CAM, on the same lattice. The perfect cell's atoms moved by up to 0.02 Å, which gained 0.04 eV, and the defect's structures were given the same moves beforehand. The valence-band top and the gap of 7.26 eV are DD-RSH-CAM's by our DFT code for the crystal's own cell, whose atoms were relaxed likewise, but on a k-mesh and with its symmetry kept. That widened the gap by 0.02 eV. DD-RSH-CAM's share of exact exchange falls from 100% at short range to 25% at long range, which is the inverse of the crystal's electronic permittivity, and is half way between at 0.3 Å.", "At each structure's end our DFT code searched for a lower electronic state, with the net spin free. The atoms were held in that search, so it can miss a state that is lower only once they have moved. For the states that count it found none more than 0.03 eV lower.", "With r²SCAN, VASP also relaxed the states that are stable or nearly so in a larger supercell, of 168 atoms whose images lie 13.4 Å apart, and corrected them likewise. That changed their energies by +0.02 eV at 0, +0.01 eV at −1 and 0.00 eV at −2. DD-RSH-CAM wasn't run in that cell, and its energies at those charges are given the same changes. Any other charge takes the change of the nearest one that was repeated.", "As the Fermi level rises through the gap, the defect's charge goes from 0 to −1, then −2. (0/−1) lies 1.52 eV above the valence-band top and 5.74 eV below the conduction-band bottom. (−1/−2) lies 2.37 eV above the valence-band top and 4.89 eV below the conduction-band bottom. No positive state was found to be stable in the gap.", "Counting from the valence-band top, the study from r²SCAN's energies, in HSE06's gap of 6.1 eV, has (0/−1) at 0.99 eV; (−1/−2) at 1.86 eV.", "At a charge of −2, it has 4 N at 1.73 to 1.76 Å, where Si had 4 N at 1.73 Å. At a charge of −1, with one unpaired electron and 67% of the atoms' spin on one N, it has 4 N at 1.70 to 1.82 Å, where Si had 4 N at 1.73 Å. At a charge of 0, with two unpaired electrons and 70% of the atoms' spin on two N, it has 4 N at 1.68 to 1.82 Å, where Si had 4 N at 1.73 Å.", "The defect's own relaxation in DD-RSH-CAM gained 0.30 eV at 0, 0.08 eV at −1 and 0.01 eV at −2.", "At a charge of −1 the defect can capture an electron from the conduction-band bottom, which frees 4.89 eV. The atoms then move, by 1.2 amu^½ Å in mass-weighted distance, and give 1.02 eV to phonons, so the emission peaks at 3.88 eV. Of that relaxation, 0.25 eV is the correction for the cell's size, mostly for the ions' polarisation beyond it. The motion and its forces are only those within the cell. By the forces that set off that motion, the phonons' mean energy is 95 meV, and so the Huang–Rhys factor is 11. That makes the band 0.73 eV wide at half its height in the cold, and 0.75 eV at 300 K. The two states' parabolas cross 3.7 eV up, which is the classical barrier to capture without light. Any error in DD-RSH-CAM's gap passes into these energies. Stiff modes rule the phonons' mean energy, so the Huang–Rhys factor is a lower bound. This hybrid's light, as it's calculated here, wasn't checked against measurement.", "The search can miss holes that are trapped on separate anions, and the hybrid was given a further start for them only where its notes say so, on one choice of atoms. So a state with several holes may lie lower than any here, by some tenths of an eV or more, which would move or add levels on the valence band's side."]}, "run_times": ["HSE06 single point, with a search for lower states, in our DFT code, 2 runs (84 atoms): 61 to 182 s each on 8 vCPUs (AMD EPYC).", "HSE06 relaxation, with a search for lower states, in our DFT code, 4 runs (84 atoms): 106 to 1,148 s each on 8 vCPUs (AMD EPYC, Intel Xeon).", "HSE06 band edges of the host in our DFT code (28 atoms): 16 s on 16 vCPUs (AMD EPYC).", "HSE06 relaxation of the host's own cell in our DFT code (28 atoms): 45 s on 8 vCPUs (AMD EPYC).", "HSE06 band edges of the host in our DFT code (28 atoms): 135 s on 8 vCPUs (Intel Xeon).", "DD-RSH-CAM single point, with a search for lower states, in our DFT code, 2 runs (84 atoms): 107 to 237 s each on 8 vCPUs (AMD EPYC).", "DD-RSH-CAM relaxation, with a search for lower states, in our DFT code, 4 runs (84 atoms): 117 to 728 s each on 8 vCPUs (AMD EPYC).", "DD-RSH-CAM band edges of the host in our DFT code (28 atoms): 34 s on 16 vCPUs (AMD EPYC).", "DD-RSH-CAM relaxation of the host's own cell in our DFT code (28 atoms): 90 s on 8 vCPUs (AMD EPYC).", "DD-RSH-CAM band edges of the host in our DFT code (28 atoms): 92 s on 8 vCPUs (AMD EPYC).", "HSE06 single point of a reference in our DFT code, 2 runs (2 atoms): 10 to 13 s each on 8 vCPUs (AMD EPYC).", "r²SCAN single point, with a search for lower states, in our DFT code, 4 runs (84 atoms): 33 to 59 s each on 8 vCPUs (AMD EPYC).", "r²SCAN single point of a reference in our DFT code, 2 runs (2 atoms): 2 to 3 s each on 8 vCPUs (AMD EPYC).", "G₀W₀ of the host in our DFT code (28 atoms): 11 s on 16 vCPUs (AMD EPYC).", "G₀W₀ of a doped supercell in our DFT code (84 atoms): 97 s on 16 vCPUs (Intel Xeon)."]}